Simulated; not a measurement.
{"material": "amorphous SnO₂", "defect": "As in place of Sn", "method": "These results are calculated by density functional theory, in the hybrid HSE06 unless a key names another functional. The film is modelled by 6 periodic cells, with no surface, which were chosen from 8 for a low energy and a wide gap. First the learned potential PET-MAD-S 1.6 quenched them from the melt at about 60 K/ps, with springs to keep hot anions from pairing. r²SCAN then aged each by keeping whichever of over 100 local disturbances lowered it, and r²SCAN+rVV10 relaxed it to zero stress. Plain r²SCAN then relaxed its atoms once more. Each site is a random Sn atom of a cell. The film only relaxes about the defect, and isn't melted or annealed with it, so an impurity that was there during growth may be bonded otherwise. Our plane-wave PAW DFT code relaxed each charge at fixed volume and spin, first in r²SCAN (500 eV) from distorted starts and from the neighbouring charges' structures, and then in HSE06 (450 eV) from the best of those, at the k-point (¼, ¼, ¼), with Γ too for the band edges. Spin–orbit coupling and zero-point motion are left out. Charged cells have Kumagai and Oba's correction, and vertical levels that of Gake et al., both in our own code, with the film's dielectric constants from perturbation theory in r²SCAN, at Γ in one to three of its cells.", "known_error": "In our tests, mostly on vacancies, H and main-group guests in oxides and nitrides, a site's thermodynamic level in HSE06 moved by 0.05 eV in VASP at the same structures (root mean square), by 0.2 in a cell four times as large, and by 0.2 with 60% more starts, which moved a mean of six sites by 0.1. Most hardly moved, and a few by 1 eV or more. Those starts moved HSE06's vertical levels by 0.4 eV, and formation energies in both HSE06 and r²SCAN by 0.2, apart from two sites in Si₃N₄. Where we compared them, HSE06's gaps of such cells lay from about 1.5 eV under measured ones (SiO₂ and AlN) to about 1 over (Nb₂O₅), so whether a level near an edge is in a real film's gap isn't settled.", "check_against_measurements": "In HSE06, eleven vertical levels in amorphous oxides were 0.9 eV from measured absorption, photoemission and detrapping energies (root mean square), which misses our bar of 0.6, though an absorption also has the attraction that these leave out. The error in a change was 1.2 eV, against 2.1 for predicting none. HSE06's thermodynamic levels in two silicate glasses failed against redox potentials in melts: under 80% of pairs were in order, and changes were worse than predicting none. A melt compensates each charge and these cells don't, and the errors follow the defect's charge, by about 1 eV for each unit.", "definitions": "A level is the Fermi level at which two relaxed charges are equal in energy, whatever barrier lies between them. A vertical level keeps the atoms of its first charge, and has no attraction between electron and hole. Each method's edges are its own highest filled and lowest empty levels of the same cell with nothing added. They can be tail states, and they and the film's own traps can lie on the miscoordinated atoms that a fast quench leaves. U is the level at which a charge gains an electron less that at which it loses one. It is given only at sites where every carrier is on or beside the defect, and the spin on the As changes in both steps with no bond between anions made or broken, so its mean needn't be the difference of the mean levels. A carrier counts as spread if under about half of it lies in a sphere of 15 atoms' volume. So small a cell can't hold a shallow, hydrogen-like state. A state with no unpaired electron is spin-restricted. Each method has its own state of each charge, which is the lowest that it found, except that one with a spread carrier has to be 0.7 eV lower to count, and one with a carrier trapped elsewhere 0.5 eV. Charges that weren't tried can be lower, as the film itself can trap further carriers. A bond is any contact within 0.45 Å of the covalent radii's sum that no third atom bridges at over 80°. Formation energies have the Fermi level at the method's own valence edge, and exchange atoms with black As and grey Sn. They leave out what the glass itself gained, where undoing the defect shows a gain. If the As held all the change, its formal valence would be the charge plus 4. An atom's spin or share is that in its Voronoi cell.", "charges_tried": ["+1", "0", "−1"], "site": "4 of 6", "place_angstrom": [10.49, 8.4, 5.16], "bonds_of_the_Sn_that_was_there_in_r2scan": "O at 2.01, O at 2.02, O at 2.02, O at 2.07, O at 2.08, O at 2.32 Å", "the_host_cells_atoms_by_number_of_bonds_in_r2scan": {"O": {"2": 5, "3": 63, "4": 2}, "Sn": {"5": 5, "6": 28, "7": 2}}, "structure_before_relaxing_made_from_the_r2scan_host": {"lattice_angstrom": [[11.402, 0.117, -0.238], [0.113, 10.797, -0.205], [-0.235, -0.208, 10.659]], "positions_angstrom": {"O1": [2.22, 2.74, 1.47], "O2": [10.14, 9.42, 7.21], "O3": [3.36, 10.48, 5.67], "O4": [4.82, 5.14, 2.69], "O5": [4.59, 1.64, 4.82], "O6": [10.45, 1.57, 7.45], "O7": [7.07, 0.49, 0.12], "O8": [5.17, 8.5, 3.96], "O9": [1.44, 6.41, 10.57], "O10": [8.91, 8.32, 10.08], "O11": [3.49, 7.62, 2.02], "O12": [1.9, 9.0, 4.28], "O13": [7.4, 3.14, 1.18], "O14": [3.77, 1.87, 7.65], "O15": [5.37, 4.97, 5.31], "O16": [0.15, 0.41, 1.94], "O17": [3.04, 10.52, -0.05], "O18": [6.83, 8.38, 1.45], "O19": [1.16, 1.47, 4.65], "O20": [9.75, 6.86, 6.24], "O21": [1.24, 2.93, 6.63], "O22": [5.2, -0.11, 2.29], "O23": [4.04, 1.62, 10.19], "O24": [9.22, 9.83, 1.95], "O25": [0.78, 7.86, 6.42], "O26": [7.32, 1.51, 8.49], "O27": [4.08, 4.76, 0.13], "O28": [5.25, 10.15, 8.38], "O29": [9.71, 6.1, 0.91], "O30": [0.21, 1.46, 10.11], "O31": [10.88, 10.2, 4.36], "O32": [9.63, 2.24, 1.26], "O33": [7.23, 6.4, 6.62], "O34": [8.12, 0.89, 6.21], "O35": [3.98, 7.84, 10.3], "O36": [1.44, 0.55, 8.09], "O37": [11.1, 7.4, 3.46], "O38": [4.69, 7.66, 6.62], "O39": [7.44, 8.8, 7.42], "O40": [0.36, 9.16, 9.96], "O41": [5.99, 3.77, 9.64], "O42": [0.21, 4.2, 0.44], "O43": [2.89, 9.01, 8.07], "O44": [4.55, 4.91, 7.85], "O45": [6.12, 10.11, 5.53], "O46": [9.46, 0.08, 9.95], "O47": [8.53, 8.98, 4.76], "O48": [6.99, 6.7, 4.02], "O49": [4.88, 2.65, 2.16], "O50": [3.11, 3.71, 5.02], "O51": [2.17, 5.82, 7.39], "O52": [9.02, 3.25, 9.31], "O53": [7.16, 3.84, 6.95], "O54": [2.89, 0.24, 3.04], "O55": [7.54, 0.88, 3.23], "O56": [1.36, 5.55, 2.45], "O57": [0.16, 5.04, 5.16], "O58": [2.07, 3.61, 9.36], "O59": [10.77, 6.77, 8.64], "O60": [11.27, 3.57, 2.83], "O61": [9.79, 1.86, 4.08], "O62": [2.92, 6.83, 4.86], "O63": [10.98, 4.37, 7.98], "O64": [6.67, 5.95, 1.2], "O65": [8.96, 4.8, 3.41], "O66": [6.96, 3.39, 4.07], "O67": [8.33, 5.88, 9.1], "O68": [6.23, 6.97, 9.26], "O69": [9.41, 3.76, 5.83], "O70": [1.0, 8.77, 1.81], "Sn71": [8.86, 0.12, 4.51], "Sn72": [2.14, 4.84, 0.61], "Sn73": [2.79, 1.8, 5.85], "Sn74": [1.85, 7.33, 3.16], "Sn75": [6.54, 5.22, 8.24], "Sn76": [3.58, 5.39, 6.1], "Sn77": [9.15, 7.83, 8.05], "Sn78": [2.14, 8.26, 10.86], "Sn79": [5.74, 4.19, 1.05], "Sn80": [8.48, 2.84, 2.86], "Sn81": [4.77, 8.16, 8.59], "Sn82": [5.46, 7.08, 2.52], "Sn83": [7.95, 7.13, 0.25], "Sn84": [10.74, 5.54, 2.77], "Sn85": [0.23, 2.34, 1.35], "Sn86": [2.69, 8.52, 6.11], "Sn87": [0.23, 5.89, 7.07], "Sn88": [6.62, 8.07, 5.49], "Sn89": [11.21, 3.16, 4.88], "Sn90": [10.58, 9.77, 0.51], "Sn91": [3.67, 1.19, 1.41], "Sn92": [4.03, 3.37, 9.06], "Sn93": [10.11, 5.09, 9.69], "Sn94": [1.11, 10.56, 3.38], "Sn95": [3.26, 0.17, 8.91], "Sn96": [7.62, 4.99, 5.15], "Sn97": [8.7, 2.59, 7.31], "Sn98": [7.24, 10.33, 1.57], "Sn99": [11.01, -0.07, 8.61], "Sn100": [0.64, 2.56, 8.49], "Sn101": [4.91, 3.5, 4.0], "Sn102": [6.89, 10.73, 7.26], "Sn103": [8.13, 1.72, 10.36], "Sn104": [4.68, 10.48, 4.02], "As105": [10.49, 8.4, 5.16]}}, "gap_in_hse06_ev": 2.2, "gap_in_r2scan_ev": 1.12, "levels": [{"charges": "+1/0", "above_valence_edge_in_hse06_ev": null, "below_conduction_edge_in_hse06_ev": null, "notes_on_hse06": ["Here there is no value, as a carrier is spread over the cell at charge 0."]}, {"charges": "0/−1", "above_valence_edge_in_hse06_ev": null, "below_conduction_edge_in_hse06_ev": null, "notes_on_hse06": ["Here there is no value, as a carrier is spread over the cell at charge 0."]}, {"charges": "+1/−1", "above_valence_edge_in_hse06_ev": 2.76, "below_conduction_edge_in_hse06_ev": -0.57, "above_valence_edge_in_r2scan_ev": 1.88, "notes_on_hse06": ["Here it lies above the conduction edge, so charge −1 is at best metastable."]}], "vertical_levels": [{"from_charge": "−1", "to_charge": "0", "above_valence_edge_in_hse06_ev": 0.67, "below_conduction_edge_in_hse06_ev": 1.52}], "states_in_hse06": [{"charge": "+1", "unpaired_electrons": 0, "lowest_of_the_charges_tried_at_fermi_levels": "throughout the gap", "formation_energy_in_r2scan_ev": 0.45, "correction_included_in_hse06_ev": 0.04, "bonds_of_the_added_As": "O at 1.71, O at 1.79, O at 1.80, O at 1.80, O at 1.84 Å", "unpaired_electrons_tried_in_either_method": [0], "starts": {"HSE06": 1, "r²SCAN": 8}, "largest_force_ev_per_angstrom": 0.02, "relaxed_positions_of_atoms_that_moved_over_0.15_angstrom": {"O2": [10.1, 9.63, 7.19], "O4": [5.0, 5.1, 2.77], "O9": [1.08, 6.25, 10.52], "O11": [3.79, 7.45, 1.87], "O12": [1.97, 8.94, 4.15], "O17": [3.13, 10.41, -0.11], "O20": [9.76, 7.09, 6.0], "O25": [0.53, 7.99, 6.11], "O26": [7.13, 1.5, 8.49], "O29": [9.88, 6.33, 0.98], "O31": [10.91, 10.03, 4.36], "O35": [3.56, 7.41, 9.97], "O37": [10.8, 7.5, 3.47], "O47": [8.75, 8.98, 4.78], "O51": [2.16, 6.27, 7.17], "O59": [10.79, 7.06, 8.37], "O63": [11.06, 4.63, 8.06], "O67": [8.46, 5.84, 9.25], "O70": [1.21, 8.63, 1.71], "Sn71": [8.94, 0.14, 4.65], "Sn74": [2.2, 7.33, 2.99], "Sn77": [9.14, 8.04, 7.91], "Sn78": [1.94, 8.24, 10.62], "Sn82": [5.65, 7.04, 2.56], "Sn87": [0.19, 6.0, 6.93], "Sn88": [6.51, 8.0, 5.57], "Sn90": [10.46, 9.88, 0.42], "Sn93": [10.52, 5.62, 9.8], "Sn100": [0.55, 2.7, 8.5], "As105": [10.43, 8.34, 4.91]}}, {"charge": "0", "unpaired_electrons": 1, "carriers": "some spread over the cell", "bonds_of_the_added_As": "O at 1.71, O at 1.79, O at 1.80, O at 1.81, O at 1.84 Å", "atoms_with_most_spin": [{"atom": "Sn86", "spin": 0.02, "from_the_added_atom_angstrom": 3.7, "bonds": "O at 2.01, O at 2.07, O at 2.09, O at 2.10, O at 2.16, O at 2.36, O at 2.48 Å"}], "unpaired_electrons_tried_in_either_method": [1], "starts": {"HSE06": 2, "r²SCAN": 10}, "largest_force_ev_per_angstrom": 0.015, "relaxed_positions_of_atoms_that_moved_over_0.15_angstrom": {"O2": [10.09, 9.63, 7.19], "O4": [4.98, 5.1, 2.76], "O9": [1.09, 6.25, 10.51], "O11": [3.77, 7.46, 1.86], "O12": [1.97, 8.94, 4.14], "O17": [3.14, 10.41, -0.11], "O20": [9.75, 7.08, 6.0], "O25": [0.53, 7.99, 6.11], "O26": [7.13, 1.51, 8.49], "O29": [9.87, 6.33, 0.98], "O31": [10.9, 10.04, 4.37], "O35": [3.57, 7.4, 9.96], "O37": [10.8, 7.51, 3.47], "O47": [8.73, 8.97, 4.78], "O51": [2.16, 6.27, 7.17], "O59": [10.79, 7.06, 8.37], "O63": [11.05, 4.62, 8.05], "O67": [8.47, 5.84, 9.24], "O70": [1.18, 8.63, 1.69], "Sn74": [2.19, 7.34, 2.98], "Sn77": [9.14, 8.04, 7.91], "Sn78": [1.95, 8.24, 10.61], "Sn82": [5.64, 7.05, 2.55], "Sn87": [0.19, 6.0, 6.93], "Sn90": [10.48, 9.86, 0.43], "Sn93": [10.52, 5.62, 9.8], "Sn100": [0.55, 2.7, 8.5], "As105": [10.42, 8.35, 4.92]}}, {"charge": "−1", "unpaired_electrons": 0, "carriers": "on or beside the defect", "formation_energy_in_r2scan_ev": 4.21, "correction_included_in_hse06_ev": 0.16, "bonds_of_the_added_As": "O at 1.81, O at 1.82, O at 1.84, O at 2.25 Å", "other_minima": [{"uncorrected_energy_over_this_in_hse06_ev": 0.11, "unpaired_electrons": 0}, {"uncorrected_energy_over_this_in_hse06_ev": 0.99, "unpaired_electrons": 2, "carriers": "some away from the defect"}], "unpaired_electrons_tried_in_either_method": [0, 2], "starts": {"HSE06": 3, "r²SCAN": 30}, "largest_force_ev_per_angstrom": 0.014, "relaxed_positions_of_atoms_that_moved_over_0.15_angstrom": {"O2": [9.97, 9.5, 7.21], "O3": [3.07, 10.6, 5.51], "O7": [7.14, 0.36, 0.35], "O8": [5.04, 8.53, 3.88], "O9": [1.11, 6.18, 10.48], "O10": [8.91, 8.2, 9.86], "O11": [3.52, 7.54, 1.84], "O12": [1.88, 9.04, 4.05], "O15": [5.49, 5.05, 5.39], "O17": [3.17, 10.36, -0.08], "O19": [1.25, 1.7, 4.59], "O20": [9.86, 6.83, 5.92], "O22": [5.27, -0.02, 2.4], "O24": [9.25, 9.45, 1.79], "O25": [0.58, 7.97, 6.19], "O26": [7.13, 1.42, 8.56], "O28": [5.2, 10.04, 8.5], "O29": [9.93, 6.36, 1.04], "O31": [10.93, 10.35, 4.33], "O33": [7.63, 6.34, 6.95], "O35": [3.62, 7.39, 9.9], "O37": [11.25, 7.33, 3.5], "O38": [4.82, 7.52, 6.58], "O39": [7.36, 8.86, 7.11], "O43": [2.92, 9.01, 7.85], "O45": [5.69, 10.18, 5.68], "O47": [7.76, 9.43, 4.1], "O48": [7.03, 6.74, 4.18], "O50": [3.23, 3.86, 5.19], "O51": [2.17, 6.09, 7.28], "O52": [9.02, 2.94, 9.3], "O55": [7.8, 0.96, 3.19], "O59": [10.7, 6.94, 8.36], "O61": [9.77, 1.96, 4.25], "O63": [11.05, 4.52, 8.12], "O67": [8.41, 5.57, 9.52], "O69": [9.41, 3.84, 6.0], "O70": [0.97, 8.52, 1.58], "Sn71": [8.92, 0.14, 4.65], "Sn72": [2.11, 4.66, 0.63], "Sn73": [2.78, 1.95, 5.91], "Sn75": [6.68, 5.16, 8.41], "Sn76": [3.74, 5.59, 6.18], "Sn77": [9.0, 7.83, 7.78], "Sn78": [2.02, 8.13, 10.69], "Sn86": [2.49, 8.61, 5.96], "Sn88": [6.5, 8.28, 5.31], "Sn93": [10.49, 5.57, 9.84], "Sn94": [1.1, 10.75, 3.47], "Sn96": [7.71, 5.03, 5.29], "Sn98": [7.35, 10.22, 1.85], "Sn102": [6.7, 10.75, 7.26], "Sn103": [8.09, 1.59, 10.42], "As105": [10.49, 8.22, 4.93]}}]}